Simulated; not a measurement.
{"formula": "Na5CuAs2", "space_group": "P6_3/mmc", "property": "spin–orbit splittings at the band edges", "method": {"name": "r²SCAN with spin–orbit coupling", "program": "dft", "known_error": "In our tests on 11 semiconductors with no atom heavier than tellurium, r²SCAN's split-off energies were typically 5% under the measured ones (in Carrier and Wei, arXiv:cond-mat/0403409), while its gaps are usually too narrow, and its spin splittings have had only one test against measurement (Sakano et al., arXiv:1205.3005)."}, "notes": ["The bands, and so the gap, were made self-consistent with spin–orbit coupling, with no atom moved.", "The crystal has an inversion, which with time reversal keeps every level twofold, so no band's spins are split."], "structure": {"cell": {"a": 5.051, "c": 17.265}, "sites": [["Na", "2c", "1/3", "2/3", 0.25], ["Na", "4e", 0, 0, 0.1413], ["Na", "4f", "1/3", "2/3", 0.0518], ["Cu", "2d", "1/3", "2/3", 0.75], ["As", "4f", "1/3", "2/3", 0.6186]], "relaxed_in": "r²SCAN", "starting_structure": "a calculated one, made by putting other elements into a structure from the Materials Project or the Crystallography Open Database and relaxing it with the learned potential PET-OMat"}, "values": {"r²SCAN_gap_without_the_coupling_eV": 0.75, "r²SCAN_gap_with_the_coupling_eV": 0.67, "valence_top_at": "Γ", "conduction_bottom_at": "Γ", "valence_spin_splitting_meV": 0, "valence_spin_splitting_coefficient_α_eV_Å": 0, "conduction_spin_splitting_meV": 0, "conduction_spin_splitting_coefficient_α_eV_Å": 0}, "ground_state": {"method": "r²SCAN", "program": "dft", "energy_above_hull_meV_per_atom": 19, "magnetic_order": "none"}, "notes_on_the_results": {"notes": ["Without the coupling, neither edge is a threefold level that lies clear of the other bands, so no split-off energy is given.", "The remaining notes are on the crystal's structure and ground state.", "At its size, the gap in r²SCAN is typically 20 to 40% too narrow, by our tests, and can be under half the real one."]}, "run_times": {"this_property": ["r²SCAN+SOC single point with band energies (16 atoms, 54 k-points, with a search for the band edges over many further k-points): 19 s on 16 vCPUs (Intel Xeon)."]}}